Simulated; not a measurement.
{"material": "amorphous Mg₀.₇Si₀.₃O₀.₉₅N₀.₂₄ on GaN", "family": "amorphous insulators on GaN and silicon carbide", "design": {"channel": "GaN", "host": "Mg", "guest": "Si", "share": 0.3, "nitrogen": 0.2}, "what": "one periodic stack of amorphous Mg₀.₇Si₀.₃O₀.₉₅N₀.₂₄ and GaN(0001), with two interfaces", "formula": "Ga120Mg44H18N136O67Si19", "method": "Quenched from the melt with the learned potential PET-MAD, and partly relaxed in r²SCAN with the channel's inner planes held. The barriers use this stack's line-up, HSE06 edges for the channel, and dielectric-dependent PBE0 edges for the vibrating glass. The channel is two mirrored halves, whose backs are capped with hydrogen and face each other across a gap.", "check_against_measurements": {"summary": "Barriers for holes were compared with 18 photoemission values from three groups, mostly of simple oxides on GaN. A change of insulator within one group's values was 0.63 eV off, against 1.03 eV for predicting no change, but among the metal oxides alone it was hardly better than predicting no change. Barriers for electrons failed the same check (1.6 eV off, no better than no change), and oxynitrides, the interface's own dipole and the other properties are unchecked.", "properties": {"barrier for holes": {"bar": "missed, with an error in a change of 0.63 eV, where 0.5 was allowed and predicting no change gives 1.03", "least_change_taken_as_resolved": "0.65 eV"}}, "failed": {"barrier for electrons": "an error in a change of 1.63 eV, against a bar of 0.50 and 1.60 for predicting no change"}}, "known_limit": "Against 12 measured cases on GaN and SiC, ten of this method's conduction edges were within about 0.8 eV, as often high as low. MgO's was about 3 eV too low, and that of an oxide of Al and Ti 1.5 eV too high. So a change in the barrier for electrons between insulators was no better than predicting none.", "caveats": ["By our own rule, a cell is partly crystallised if its cations' strongest Bragg peak is over half a perfect crystal's. Glassy ones have 0.15 to 0.4 of it, and some lie between.", "The hybrid's gaps of these glasses can miss those of real films by about 2 eV either way. Silica's is 9.9 eV against a measured 8.9 (Afanas'ev and Stesmans, 2000), and MgO's barriers on GaN are 2.3 eV for holes and 0.1 for electrons, against a measured 1.2 and 2.8 (Supardan and colleagues, 2019)."], "why_null": "On GaN, this method put the conduction edge about 3 eV too low for MgO, and 1.5 eV too high for an oxide of Al and Ti, so it gives no barrier for electrons for insulators like those.", "against_photoemission": "This very pair wasn't compared. In the check's MgO on GaN, the insulator's conduction edge over the channel's valence edge is 2.91 eV below one group's measured value, and the barrier for holes is 1.12 eV above one group's measured value. Nitrogen moves the valence edge, and this design may miss by another amount.", "quench_ps": 13.8, "partly_crystallised": false, "strongest_bragg_peak_of_the_cations": 0.186, "barriers_ev": {"electrons": null, "holes": 0.238}, "r2scan_gap_at_one_k_point_ev": 1.485, "largest_force_left_ev_angstrom": 0.09, "structure_from_learned_potential": {"lattice_angstrom": [[9.567, 5.524, 0.0], [-9.567, 5.524, 0.0], [0.0, 0.0, 47.275]], "sites_fractional": [["Ga", 0.9999, 0.5016, 0.5967], ["Ga", 0.1643, 0.8356, 0.5908], ["Ga", 0.9984, 0.0001, 0.5926], ["Ga", 0.1643, 0.3314, 0.5935], ["Ga", 0.3364, 0.6684, 0.5925], ["Ga", 0.3338, 0.1665, 0.5951], ["Ga", 0.5047, 0.4966, 0.5911], ["Ga", 0.6621, 0.8338, 0.5953], ["Ga", 0.4986, 0.0005, 0.59], ["Ga", 0.6666, 0.3331, 0.5935], ["Ga", 0.835, 0.6685, 0.5941], ["Ga", 0.8289, 0.1681, 0.5929], ["N", 0.1668, 0.6668, 0.5807], ["N", 0.331, 0.0008, 0.5791], ["N", 0.1674, 0.1665, 0.5798], ["N", 0.3358, 0.4997, 0.5802], ["N", 0.4992, 0.8335, 0.5789], ["N", 0.5005, 0.3298, 0.5789], ["N", 0.6686, 0.6693, 0.581], ["N", 0.8302, 0.0012, 0.5804], ["N", 0.666, 0.169, 0.5785], ["N", 0.8335, 0.5009, 0.5811], ["N", 0.9969, 0.8322, 0.5786], ["N", 0.9981, 0.3353, 0.5811], ["Ga", 0.1662, 0.666, 0.5388], ["Ga", 0.3328, 0.0009, 0.538], ["Ga", 0.1673, 0.1666, 0.5387], ["Ga", 0.3334, 0.4996, 0.5385], ["Ga", 0.5004, 0.833, 0.538], ["Ga", 0.4999, 0.332, 0.5381], ["Ga", 0.6677, 0.6678, 0.5389], ["Ga", 0.8327, 0.0001, 0.5389], ["Ga", 0.6673, 0.1677, 0.5378], ["Ga", 0.8337, 0.5002, 0.5392], ["Ga", 0.9991, 0.8331, 0.5378], ["Ga", 0.9998, 0.3339, 0.5391], ["N", 0.0, 0.5, 0.525], ["N", 0.1667, 0.8333, 0.525], ["N", 0.0, 0.0, 0.525], ["N", 0.1667, 0.3333, 0.525], ["N", 0.3333, 0.6667, 0.525], ["N", 0.3333, 0.1667, 0.525], ["N", 0.5, 0.5, 0.525], ["N", 0.6667, 0.8333, 0.525], ["N", 0.5, 0.0, 0.525], ["N", 0.6667, 0.3333, 0.525], ["N", 0.8333, 0.6667, 0.525], ["N", 0.8333, 0.1667, 0.525], ["Ga", 0.0, 0.5, 0.4836], ["Ga", 0.1667, 0.8333, 0.4836], ["Ga", 0.0, 0.0, 0.4836], ["Ga", 0.1667, 0.3333, 0.4836], ["Ga", 0.3333, 0.6667, 0.4836], ["Ga", 0.3333, 0.1667, 0.4836], ["Ga", 0.5, 0.5, 0.4836], ["Ga", 0.6667, 0.8333, 0.4836], ["Ga", 0.5, 0.0, 0.4836], ["Ga", 0.6667, 0.3333, 0.4836], ["Ga", 0.8333, 0.6667, 0.4836], ["Ga", 0.8333, 0.1667, 0.4836], ["N", 0.1667, 0.6667, 0.4701], ["N", 0.3333, 1.0, 0.4701], ["N", 0.1667, 0.1667, 0.4701], ["N", 0.3333, 0.5, 0.4701], ["N", 0.5, 0.8333, 0.4701], ["N", 0.5, 0.3333, 0.4701], ["N", 0.6667, 0.6667, 0.4701], ["N", 0.8333, 1.0, 0.4701], ["N", 0.6667, 0.1667, 0.4701], ["N", 0.8333, 0.5, 0.4701], ["N", 0.0, 0.8333, 0.4701], ["N", 1.0, 0.3333, 0.4701], ["Ga", 0.1667, 0.6667, 0.4287], ["Ga", 0.3333, 1.0, 0.4287], ["Ga", 0.1667, 0.1667, 0.4287], ["Ga", 0.3333, 0.5, 0.4287], ["Ga", 0.5, 0.8333, 0.4287], ["Ga", 0.5, 0.3333, 0.4287], ["Ga", 0.6667, 0.6667, 0.4287], ["Ga", 0.8333, 1.0, 0.4287], ["Ga", 0.6667, 0.1667, 0.4287], ["Ga", 0.8333, 0.5, 0.4287], ["Ga", 0.0, 0.8333, 0.4287], ["Ga", 1.0, 0.3333, 0.4287], ["N", 0.0, 0.5, 0.4151], ["N", 0.1667, 0.8333, 0.4151], ["N", 0.0, 0.0, 0.4151], ["N", 0.1667, 0.3333, 0.4151], ["N", 0.3333, 0.6667, 0.4151], ["N", 0.3333, 0.1667, 0.4151], ["N", 0.5, 0.5, 0.4151], ["N", 0.6667, 0.8333, 0.4151], ["N", 0.5, 0.0, 0.4151], ["N", 0.6667, 0.3333, 0.4151], ["N", 0.8333, 0.6667, 0.4151], ["N", 0.8333, 0.1667, 0.4151], ["Ga", 0.0, 0.5, 0.3738], ["Ga", 0.1667, 0.8333, 0.3738], ["Ga", 0.0, 0.0, 0.3738], ["Ga", 0.1667, 0.3333, 0.3738], ["Ga", 0.3333, 0.6667, 0.3738], ["Ga", 0.3333, 0.1667, 0.3738], ["Ga", 0.5, 0.5, 0.3738], ["Ga", 0.6667, 0.8333, 0.3738], ["Ga", 0.5, 0.0, 0.3738], ["Ga", 0.6667, 0.3333, 0.3738], ["Ga", 0.8333, 0.6667, 0.3738], ["Ga", 0.8333, 0.1667, 0.3738], ["N", 0.1667, 0.6667, 0.3602], ["N", 0.3333, 1.0, 0.3602], ["N", 0.1667, 0.1667, 0.3602], ["N", 0.3333, 0.5, 0.3602], ["N", 0.5, 0.8333, 0.3602], ["N", 0.5, 0.3333, 0.3602], ["N", 0.6667, 0.6667, 0.3602], ["N", 0.8333, 1.0, 0.3602], ["N", 0.6667, 0.1667, 0.3602], ["N", 0.8333, 0.5, 0.3602], ["N", 0.0, 0.8333, 0.3602], ["N", 1.0, 0.3333, 0.3602], ["H", 0.3333, 1.0, 0.3386], ["H", 0.1667, 0.1667, 0.3386], ["H", 0.3333, 0.5, 0.3386], ["H", 0.5, 0.8333, 0.3386], ["H", 0.6667, 0.6667, 0.3386], ["H", 0.6667, 0.1667, 0.3386], ["H", 0.8333, 0.5, 0.3386], ["H", 0.0, 0.8333, 0.3386], ["H", 1.0, 0.3333, 0.3386], ["Ga", 0.996, 0.4972, 0.0006], ["Ga", 0.1654, 0.8368, 0.001], ["Ga", 0.999, 0.0042, 0.0016], ["Ga", 0.1629, 0.3295, 0.999], ["Ga", 0.3254, 0.6574, 0.9984], ["Ga", 0.3345, 0.1703, 0.9972], ["Ga", 0.5034, 0.499, 0.0002], ["Ga", 0.6665, 0.831, 0.0027], ["Ga", 0.5004, 0.9955, 0.9998], ["Ga", 0.6689, 0.3357, 0.0015], ["Ga", 0.8389, 0.6693, 0.9993], ["Ga", 0.8352, 0.1681, 0.0013], ["N", 0.1661, 0.6679, 0.0125], ["N", 0.3354, 0.0021, 0.0123], ["N", 0.1695, 0.1664, 0.0136], ["N", 0.3337, 0.4972, 0.0123], ["N", 0.4928, 0.8255, 0.0133], ["N", 0.5002, 0.3324, 0.0139], ["N", 0.6697, 0.6632, 0.0135], ["N", 0.8312, 0.0009, 0.0151], ["N", 0.6658, 0.1653, 0.0128], ["N", 0.8326, 0.5028, 0.0142], ["N", 0.0, 0.8367, 0.0139], ["N", 0.9997, 0.3336, 0.0147], ["Ga", 0.1671, 0.6669, 0.0546], ["Ga", 0.3339, 0.0013, 0.0543], ["Ga", 0.1679, 0.1671, 0.0547], ["Ga", 0.3333, 0.4996, 0.0544], ["Ga", 0.4983, 0.8319, 0.0548], ["Ga", 0.4994, 0.3328, 0.0549], ["Ga", 0.6673, 0.6654, 0.055], ["Ga", 0.8335, 0.0005, 0.0558], ["Ga", 0.6667, 0.1663, 0.0549], ["Ga", 0.8334, 0.5009, 0.0552], ["Ga", 0.9997, 0.8337, 0.0552], ["Ga", 0.0004, 0.3334, 0.0553], ["N", 0.0, 0.5, 0.0685], ["N", 0.1667, 0.8333, 0.0685], ["N", 0.0, 0.0, 0.0685], ["N", 0.1667, 0.3333, 0.0685], ["N", 0.3333, 0.6667, 0.0685], ["N", 0.3333, 0.1667, 0.0685], ["N", 0.5, 0.5, 0.0685], ["N", 0.6667, 0.8333, 0.0685], ["N", 0.5, 0.0, 0.0685], ["N", 0.6667, 0.3333, 0.0685], ["N", 0.8333, 0.6667, 0.0685], ["N", 0.8333, 0.1667, 0.0685], ["Ga", 0.0, 0.5, 0.1099], ["Ga", 0.1667, 0.8333, 0.1099], ["Ga", 0.0, 0.0, 0.1099], ["Ga", 0.1667, 0.3333, 0.1099], ["Ga", 0.3333, 0.6667, 0.1099], ["Ga", 0.3333, 0.1667, 0.1099], ["Ga", 0.5, 0.5, 0.1099], ["Ga", 0.6667, 0.8333, 0.1099], ["Ga", 0.5, 0.0, 0.1099], ["Ga", 0.6667, 0.3333, 0.1099], ["Ga", 0.8333, 0.6667, 0.1099], ["Ga", 0.8333, 0.1667, 0.1099], ["N", 0.1667, 0.6667, 0.1234], ["N", 0.3333, 1.0, 0.1234], ["N", 0.1667, 0.1667, 0.1234], ["N", 0.3333, 0.5, 0.1234], ["N", 0.5, 0.8333, 0.1234], ["N", 0.5, 0.3333, 0.1234], ["N", 0.6667, 0.6667, 0.1234], ["N", 0.8333, 1.0, 0.1234], ["N", 0.6667, 0.1667, 0.1234], ["N", 0.8333, 0.5, 0.1234], ["N", 0.0, 0.8333, 0.1234], ["N", 1.0, 0.3333, 0.1234], ["Ga", 0.1667, 0.6667, 0.1648], ["Ga", 0.3333, 1.0, 0.1648], ["Ga", 0.1667, 0.1667, 0.1648], ["Ga", 0.3333, 0.5, 0.1648], ["Ga", 0.5, 0.8333, 0.1648], ["Ga", 0.5, 0.3333, 0.1648], ["Ga", 0.6667, 0.6667, 0.1648], ["Ga", 0.8333, 1.0, 0.1648], ["Ga", 0.6667, 0.1667, 0.1648], ["Ga", 0.8333, 0.5, 0.1648], ["Ga", 0.0, 0.8333, 0.1648], ["Ga", 1.0, 0.3333, 0.1648], ["N", 0.0, 0.5, 0.1784], ["N", 0.1667, 0.8333, 0.1784], ["N", 0.0, 0.0, 0.1784], ["N", 0.1667, 0.3333, 0.1784], ["N", 0.3333, 0.6667, 0.1784], ["N", 0.3333, 0.1667, 0.1784], ["N", 0.5, 0.5, 0.1784], ["N", 0.6667, 0.8333, 0.1784], ["N", 0.5, 0.0, 0.1784], ["N", 0.6667, 0.3333, 0.1784], ["N", 0.8333, 0.6667, 0.1784], ["N", 0.8333, 0.1667, 0.1784], ["Ga", 0.0, 0.5, 0.2198], ["Ga", 0.1667, 0.8333, 0.2198], ["Ga", 0.0, 0.0, 0.2198], ["Ga", 0.1667, 0.3333, 0.2198], ["Ga", 0.3333, 0.6667, 0.2198], ["Ga", 0.3333, 0.1667, 0.2198], ["Ga", 0.5, 0.5, 0.2198], ["Ga", 0.6667, 0.8333, 0.2198], ["Ga", 0.5, 0.0, 0.2198], ["Ga", 0.6667, 0.3333, 0.2198], ["Ga", 0.8333, 0.6667, 0.2198], ["Ga", 0.8333, 0.1667, 0.2198], ["N", 0.1667, 0.6667, 0.2333], ["N", 0.3333, 1.0, 0.2333], ["N", 0.1667, 0.1667, 0.2333], ["N", 0.3333, 0.5, 0.2333], ["N", 0.5, 0.8333, 0.2333], ["N", 0.5, 0.3333, 0.2333], ["N", 0.6667, 0.6667, 0.2333], ["N", 0.8333, 1.0, 0.2333], ["N", 0.6667, 0.1667, 0.2333], ["N", 0.8333, 0.5, 0.2333], ["N", 0.0, 0.8333, 0.2333], ["N", 1.0, 0.3333, 0.2333], ["H", 0.3333, 1.0, 0.2549], ["H", 0.1667, 0.1667, 0.2549], ["H", 0.3333, 0.5, 0.2549], ["H", 0.5, 0.8333, 0.2549], ["H", 0.6667, 0.6667, 0.2549], ["H", 0.6667, 0.1667, 0.2549], ["H", 0.8333, 0.5, 0.2549], ["H", 0.0, 0.8333, 0.2549], ["H", 1.0, 0.3333, 0.2549], ["O", 0.8155, 0.0316, 0.8745], ["O", 0.5974, 0.1068, 0.676], ["O", 0.1589, 0.6619, 0.803], ["O", 0.0264, 0.8547, 0.6774], ["O", 0.3189, 0.4412, 0.7689], ["O", 0.7868, 0.1549, 0.6327], ["Mg", 0.184, 0.6854, 0.647], ["Mg", 0.1628, 0.2382, 0.7784], ["Mg", 0.8399, 0.5517, 0.8373], ["O", 0.5025, 0.4729, 0.9592], ["O", 0.674, 0.1036, 0.8355], ["O", 0.274, 0.8934, 0.838], ["N", 0.1409, 0.1584, 0.691], ["Mg", 0.4337, 0.6715, 0.7304], ["N", 0.924, 0.338, 0.846], ["Si", 0.0219, 0.7844, 0.9402], ["O", 0.592, 0.4796, 0.7692], ["Mg", 0.6758, 0.0559, 0.9369], ["O", 0.0575, 0.6932, 0.9185], ["Mg", 0.3206, 0.4536, 0.9428], ["O", 0.5149, 0.1812, 0.7875], ["N", 0.7644, 0.6106, 0.8732], ["Mg", 0.9729, 0.3339, 0.769], ["O", 0.5061, 0.0182, 0.6291], ["O", 0.9733, 0.0246, 0.9629], ["Mg", 0.3482, 0.2455, 0.7055], ["N", 0.4962, 0.9163, 0.7878], ["O", 0.3142, 0.6304, 0.9563], ["Mg", 0.3502, 0.0007, 0.9454], ["O", 0.9767, 0.1454, 0.9157], ["Si", 0.8484, 0.4024, 0.7212], ["O", 0.849, 0.1754, 0.9605], ["O", 0.5049, 0.4676, 0.6311], ["O", 0.2662, 0.6525, 0.8537], ["Si", 0.2769, 0.3232, 0.871], ["N", 0.6114, 0.874, 0.914], ["Mg", 0.8438, 0.4986, 0.657], ["O", 0.4539, 0.6739, 0.8087], ["Mg", 0.2985, 0.0296, 0.8677], ["O", 0.1739, 0.3764, 0.8566], ["Si", 0.4996, 0.3236, 0.6455], ["N", 0.2714, 0.9625, 0.7702], ["Mg", 0.3014, 0.1865, 0.9148], ["Si", 0.775, 0.2652, 0.8242], ["Mg", 0.8866, 0.2334, 0.8899], ["O", 0.4548, 0.4781, 0.7218], ["Mg", 0.4333, 0.6281, 0.8472], ["O", 0.1781, 0.3361, 0.632], ["O", 0.3667, 0.2451, 0.7506], ["Si", 0.1906, 0.7236, 0.8353], ["Si", 0.121, 0.0005, 0.6982], ["Mg", 0.632, 0.1057, 0.7682], ["O", 0.3421, 0.6626, 0.6322], ["Si", 0.4411, 0.4258, 0.7545], ["N", 0.994, 0.9857, 0.6323], ["O", 0.8193, 0.995, 0.6874], ["O", 0.7065, 0.2858, 0.7404], ["Mg", 0.5724, 0.4864, 0.8867], ["O", 0.989, 0.1418, 0.8304], ["Si", 0.998, 0.1753, 0.9492], ["Mg", 0.9067, 0.7246, 0.7188], ["Mg", 0.8189, 0.8539, 0.943], ["O", 0.0391, 0.6588, 0.8529], ["N", 0.1421, 0.3163, 0.9598], ["Mg", 0.4773, 0.0254, 0.8236], ["O", 0.3239, 0.3878, 0.9035], ["O", 0.4305, 0.4239, 0.8542], ["Mg", 0.5024, 0.3079, 0.8274], ["O", 0.7402, 0.9872, 0.7359], ["Si", 0.0457, 0.3058, 0.8323], ["Mg", 0.8389, 0.3636, 0.9373], ["Mg", 0.339, 0.9995, 0.6552], ["N", 0.6415, 0.7744, 0.8574], ["Mg", 0.4928, 0.7926, 0.9474], ["Mg", 0.7841, 0.0076, 0.8323], ["Mg", 0.6844, 0.3708, 0.7766], ["Si", 0.6775, 0.8886, 0.8835], ["N", 0.6532, 0.3166, 0.6354], ["N", 0.8242, 0.5191, 0.7011], ["Mg", 0.9956, 0.0257, 0.8868], ["O", 0.9802, 0.8719, 0.9166], ["O", 0.6614, 0.8214, 0.9649], ["Mg", 0.3404, 0.8856, 0.7091], ["Si", 0.6448, 0.1557, 0.6443], ["Mg", 0.0823, 0.6603, 0.7638], ["Mg", 0.0916, 0.0426, 0.8269], ["Mg", 0.3482, 0.4972, 0.6412], ["Mg", 0.9754, 0.1741, 0.7096], ["O", 0.7387, 0.741, 0.7125], ["Mg", 0.1186, 0.5635, 0.9364], ["O", 0.9737, 0.4995, 0.9633], ["O", 0.0067, 0.4246, 0.9074], ["N", 0.7152, 0.3764, 0.8189], ["O", 0.0076, 0.5269, 0.6352], ["O", 0.8761, 0.2874, 0.7044], ["Mg", 0.6769, 0.1195, 0.7124], ["O", 0.4899, 0.0053, 0.7363], ["Si", 0.0026, 0.8445, 0.6431], ["O", 0.0412, 0.9263, 0.7268], ["O", 0.5054, 0.3573, 0.679], ["O", 0.8701, 0.6889, 0.6343], ["N", 0.3707, 0.1889, 0.9574], ["Mg", 0.068, 0.904, 0.7656], ["O", 0.015, 0.2067, 0.7506], ["O", 0.7194, 0.2078, 0.9108], ["Mg", 0.6365, 0.5277, 0.7026], ["O", 0.6487, 0.8441, 0.6335], ["Si", 0.378, 0.8931, 0.7616], ["Si", 0.775, 0.7359, 0.8506], ["O", 0.5469, 0.8014, 0.6982], ["Si", 0.3558, 0.134, 0.7777], ["O", 0.5372, 0.3396, 0.9141], ["N", 0.2865, 0.7336, 0.745], ["Si", 0.5617, 0.8051, 0.7886], ["O", 0.1112, 0.3758, 0.8014], ["O", 0.9236, 0.7076, 0.7619], ["O", 0.9383, 0.8774, 0.8555], ["O", 0.3216, 0.8243, 0.6712], ["Mg", 0.1622, 0.1697, 0.6485], ["O", 0.6675, 0.3504, 0.9615], ["Si", 0.5224, 0.337, 0.949], ["Mg", 0.4944, 0.8326, 0.6572], ["O", 0.8785, 0.7179, 0.9598], ["O", 0.729, 0.8974, 0.7973], ["Mg", 0.2722, 0.5693, 0.7899], ["O", 0.8063, 0.2219, 0.7912], ["O", 0.1602, 0.8655, 0.9608], ["N", 0.2011, 0.1469, 0.8721], ["O", 0.7755, 0.6794, 0.8188], ["O", 0.1493, 0.8453, 0.6312], ["Si", 0.7115, 0.8743, 0.7094], ["Mg", 0.8746, 0.0278, 0.7686], ["Mg", 0.7369, 0.6824, 0.7785], ["N", 0.3502, 0.1769, 0.6353], ["O", 0.2836, 0.028, 0.6963], ["O", 0.4783, 0.1638, 0.8536], ["O", 0.3605, 0.0439, 0.9061], ["Mg", 0.8231, 0.996, 0.6473], ["O", 0.572, 0.7234, 0.7606], ["O", 0.4987, 0.9717, 0.9602], ["Mg", 0.0769, 0.5072, 0.871], ["Mg", 0.5546, 0.1847, 0.892], ["Mg", 0.9655, 0.7269, 0.8852], ["O", 0.2986, 0.1927, 0.8038], ["O", 0.0326, 0.0243, 0.7871], ["O", 0.9661, 0.4766, 0.7471]]}, "structure_after_r2scan": {"lattice_angstrom": [[9.567, 5.524, 0.0], [-9.567, 5.524, 0.0], [0.0, 0.0, 47.275]], "sites_fractional": [["Ga", 0.9998, 0.5007, 0.5968], ["Ga", 0.1644, 0.8348, 0.5911], ["Ga", 0.9989, 0.9991, 0.5927], ["Ga", 0.1647, 0.3303, 0.5937], ["Ga", 0.3367, 0.6666, 0.5929], ["Ga", 0.3337, 0.1654, 0.5954], ["Ga", 0.5047, 0.4956, 0.5915], ["Ga", 0.662, 0.8328, 0.5954], ["Ga", 0.4984, 0.9994, 0.5902], ["Ga", 0.6664, 0.332, 0.5938], ["Ga", 0.8354, 0.6679, 0.5944], ["Ga", 0.8287, 0.1671, 0.593], ["N", 0.1673, 0.6661, 0.5809], ["N", 0.331, 0.9999, 0.5792], ["N", 0.1677, 0.1658, 0.5798], ["N", 0.3361, 0.4987, 0.5802], ["N", 0.4988, 0.8324, 0.5791], ["N", 0.5008, 0.3291, 0.579], ["N", 0.6687, 0.6682, 0.581], ["N", 0.8304, 0.0006, 0.5804], ["N", 0.666, 0.1682, 0.5786], ["N", 0.8334, 0.5001, 0.5812], ["N", 0.9973, 0.8312, 0.5786], ["N", 0.9983, 0.3344, 0.5813], ["Ga", 0.1664, 0.666, 0.5391], ["Ga", 0.3328, 0.0008, 0.5382], ["Ga", 0.1674, 0.1667, 0.5389], ["Ga", 0.3335, 0.4995, 0.5387], ["Ga", 0.5002, 0.8328, 0.5382], ["Ga", 0.4999, 0.3319, 0.5383], ["Ga", 0.6678, 0.6677, 0.5391], ["Ga", 0.8327, 0.0001, 0.539], ["Ga", 0.6672, 0.1677, 0.5379], ["Ga", 0.8336, 0.5002, 0.5394], ["Ga", 0.9991, 0.833, 0.538], ["Ga", 0.9998, 0.3339, 0.5393], ["N", 0.0, 0.5, 0.525], ["N", 0.1667, 0.8333, 0.525], ["N", 0.0, 0.0, 0.525], ["N", 0.1667, 0.3333, 0.525], ["N", 0.3333, 0.6667, 0.525], ["N", 0.3333, 0.1667, 0.525], ["N", 0.5, 0.5, 0.525], ["N", 0.6667, 0.8333, 0.525], ["N", 0.5, 0.0, 0.525], ["N", 0.6667, 0.3333, 0.525], ["N", 0.8333, 0.6667, 0.525], ["N", 0.8333, 0.1667, 0.525], ["Ga", 0.0, 0.5, 0.4836], ["Ga", 0.1667, 0.8333, 0.4836], ["Ga", 0.0, 0.0, 0.4836], ["Ga", 0.1667, 0.3333, 0.4836], ["Ga", 0.3333, 0.6667, 0.4836], ["Ga", 0.3333, 0.1667, 0.4836], ["Ga", 0.5, 0.5, 0.4836], ["Ga", 0.6667, 0.8333, 0.4836], ["Ga", 0.5, 0.0, 0.4836], ["Ga", 0.6667, 0.3333, 0.4836], ["Ga", 0.8333, 0.6667, 0.4836], ["Ga", 0.8333, 0.1667, 0.4836], ["N", 0.1667, 0.6667, 0.4701], ["N", 0.3333, 1.0, 0.4701], ["N", 0.1667, 0.1667, 0.4701], ["N", 0.3333, 0.5, 0.4701], ["N", 0.5, 0.8333, 0.4701], ["N", 0.5, 0.3333, 0.4701], ["N", 0.6667, 0.6667, 0.4701], ["N", 0.8333, 1.0, 0.4701], ["N", 0.6667, 0.1667, 0.4701], ["N", 0.8333, 0.5, 0.4701], ["N", 0.0, 0.8333, 0.4701], ["N", 1.0, 0.3333, 0.4701], ["Ga", 0.1667, 0.6667, 0.4287], ["Ga", 0.3333, 1.0, 0.4287], ["Ga", 0.1667, 0.1667, 0.4287], ["Ga", 0.3333, 0.5, 0.4287], ["Ga", 0.5, 0.8333, 0.4287], ["Ga", 0.5, 0.3333, 0.4287], ["Ga", 0.6667, 0.6667, 0.4287], ["Ga", 0.8333, 1.0, 0.4287], ["Ga", 0.6667, 0.1667, 0.4287], ["Ga", 0.8333, 0.5, 0.4287], ["Ga", 0.0, 0.8333, 0.4287], ["Ga", 1.0, 0.3333, 0.4287], ["N", 0.0, 0.5, 0.4151], ["N", 0.1667, 0.8333, 0.4151], ["N", 0.0, 0.0, 0.4151], ["N", 0.1667, 0.3333, 0.4151], ["N", 0.3333, 0.6667, 0.4151], ["N", 0.3333, 0.1667, 0.4151], ["N", 0.5, 0.5, 0.4151], ["N", 0.6667, 0.8333, 0.4151], ["N", 0.5, 0.0, 0.4151], ["N", 0.6667, 0.3333, 0.4151], ["N", 0.8333, 0.6667, 0.4151], ["N", 0.8333, 0.1667, 0.4151], ["Ga", 0.0, 0.5, 0.3738], ["Ga", 0.1667, 0.8333, 0.3738], ["Ga", 0.0, 0.0, 0.3738], ["Ga", 0.1667, 0.3333, 0.3738], ["Ga", 0.3333, 0.6667, 0.3738], ["Ga", 0.3333, 0.1667, 0.3738], ["Ga", 0.5, 0.5, 0.3738], ["Ga", 0.6667, 0.8333, 0.3738], ["Ga", 0.5, 0.0, 0.3738], ["Ga", 0.6667, 0.3333, 0.3738], ["Ga", 0.8333, 0.6667, 0.3738], ["Ga", 0.8333, 0.1667, 0.3738], ["N", 0.1667, 0.6667, 0.3602], ["N", 0.3333, 1.0, 0.3602], ["N", 0.1667, 0.1667, 0.3602], ["N", 0.3333, 0.5, 0.3602], ["N", 0.5, 0.8333, 0.3602], ["N", 0.5, 0.3333, 0.3602], ["N", 0.6667, 0.6667, 0.3602], ["N", 0.8333, 1.0, 0.3602], ["N", 0.6667, 0.1667, 0.3602], ["N", 0.8333, 0.5, 0.3602], ["N", 0.0, 0.8333, 0.3602], ["N", 1.0, 0.3333, 0.3602], ["H", 0.3333, 1.0, 0.3386], ["H", 0.1667, 0.1667, 0.3386], ["H", 0.3333, 0.5, 0.3386], ["H", 0.5, 0.8333, 0.3386], ["H", 0.6667, 0.6667, 0.3386], ["H", 0.6667, 0.1667, 0.3386], ["H", 0.8333, 0.5, 0.3386], ["H", 0.0, 0.8333, 0.3386], ["H", 1.0, 0.3333, 0.3386], ["Ga", 0.9964, 0.4975, 0.0005], ["Ga", 0.1659, 0.8369, 0.0011], ["Ga", 0.0008, 0.0057, 0.002], ["Ga", 0.1634, 0.3307, 0.9991], ["Ga", 0.3266, 0.6583, 0.9982], ["Ga", 0.3352, 0.171, 0.9974], ["Ga", 0.5033, 0.4989, 0.9999], ["Ga", 0.6678, 0.8337, 0.001], ["Ga", 0.5008, 0.9965, 0.0], ["Ga", 0.6691, 0.3368, 0.0014], ["Ga", 0.8399, 0.6699, 0.9993], ["Ga", 0.8355, 0.1687, 0.0013], ["N", 0.1668, 0.6682, 0.0126], ["N", 0.3356, 0.0024, 0.0127], ["N", 0.1708, 0.1679, 0.0139], ["N", 0.3347, 0.4983, 0.0125], ["N", 0.4948, 0.8263, 0.0131], ["N", 0.501, 0.3336, 0.0141], ["N", 0.6702, 0.6655, 0.0127], ["N", 0.8314, 0.0011, 0.015], ["N", 0.6665, 0.1667, 0.0129], ["N", 0.8331, 0.5035, 0.0143], ["N", 0.0007, 0.8373, 0.0141], ["N", 0.9998, 0.3342, 0.0148], ["Ga", 0.1672, 0.6669, 0.0545], ["Ga", 0.3339, 0.0014, 0.0543], ["Ga", 0.1682, 0.1674, 0.0547], ["Ga", 0.3334, 0.4997, 0.0543], ["Ga", 0.4987, 0.8318, 0.0545], ["Ga", 0.4994, 0.333, 0.0549], ["Ga", 0.6673, 0.6659, 0.0545], ["Ga", 0.833, 0.0003, 0.0556], ["Ga", 0.6667, 0.1666, 0.0548], ["Ga", 0.8334, 0.5009, 0.0551], ["Ga", 0.9998, 0.8337, 0.0552], ["Ga", 0.0004, 0.3335, 0.0553], ["N", 0.0, 0.5, 0.0685], ["N", 0.1667, 0.8333, 0.0685], ["N", 0.0, 0.0, 0.0685], ["N", 0.1667, 0.3333, 0.0685], ["N", 0.3333, 0.6667, 0.0685], ["N", 0.3333, 0.1667, 0.0685], ["N", 0.5, 0.5, 0.0685], ["N", 0.6667, 0.8333, 0.0685], ["N", 0.5, 0.0, 0.0685], ["N", 0.6667, 0.3333, 0.0685], ["N", 0.8333, 0.6667, 0.0685], ["N", 0.8333, 0.1667, 0.0685], ["Ga", 0.0, 0.5, 0.1099], ["Ga", 0.1667, 0.8333, 0.1099], ["Ga", 0.0, 0.0, 0.1099], ["Ga", 0.1667, 0.3333, 0.1099], ["Ga", 0.3333, 0.6667, 0.1099], ["Ga", 0.3333, 0.1667, 0.1099], ["Ga", 0.5, 0.5, 0.1099], ["Ga", 0.6667, 0.8333, 0.1099], ["Ga", 0.5, 0.0, 0.1099], ["Ga", 0.6667, 0.3333, 0.1099], ["Ga", 0.8333, 0.6667, 0.1099], ["Ga", 0.8333, 0.1667, 0.1099], ["N", 0.1667, 0.6667, 0.1234], ["N", 0.3333, 1.0, 0.1234], ["N", 0.1667, 0.1667, 0.1234], ["N", 0.3333, 0.5, 0.1234], ["N", 0.5, 0.8333, 0.1234], ["N", 0.5, 0.3333, 0.1234], ["N", 0.6667, 0.6667, 0.1234], ["N", 0.8333, 1.0, 0.1234], ["N", 0.6667, 0.1667, 0.1234], ["N", 0.8333, 0.5, 0.1234], ["N", 0.0, 0.8333, 0.1234], ["N", 1.0, 0.3333, 0.1234], ["Ga", 0.1667, 0.6667, 0.1648], ["Ga", 0.3333, 1.0, 0.1648], ["Ga", 0.1667, 0.1667, 0.1648], ["Ga", 0.3333, 0.5, 0.1648], ["Ga", 0.5, 0.8333, 0.1648], ["Ga", 0.5, 0.3333, 0.1648], ["Ga", 0.6667, 0.6667, 0.1648], ["Ga", 0.8333, 1.0, 0.1648], ["Ga", 0.6667, 0.1667, 0.1648], ["Ga", 0.8333, 0.5, 0.1648], ["Ga", 0.0, 0.8333, 0.1648], ["Ga", 1.0, 0.3333, 0.1648], ["N", 0.0, 0.5, 0.1784], ["N", 0.1667, 0.8333, 0.1784], ["N", 0.0, 0.0, 0.1784], ["N", 0.1667, 0.3333, 0.1784], ["N", 0.3333, 0.6667, 0.1784], ["N", 0.3333, 0.1667, 0.1784], ["N", 0.5, 0.5, 0.1784], ["N", 0.6667, 0.8333, 0.1784], ["N", 0.5, 0.0, 0.1784], ["N", 0.6667, 0.3333, 0.1784], ["N", 0.8333, 0.6667, 0.1784], ["N", 0.8333, 0.1667, 0.1784], ["Ga", 0.0, 0.5, 0.2198], ["Ga", 0.1667, 0.8333, 0.2198], ["Ga", 0.0, 0.0, 0.2198], ["Ga", 0.1667, 0.3333, 0.2198], ["Ga", 0.3333, 0.6667, 0.2198], ["Ga", 0.3333, 0.1667, 0.2198], ["Ga", 0.5, 0.5, 0.2198], ["Ga", 0.6667, 0.8333, 0.2198], ["Ga", 0.5, 0.0, 0.2198], ["Ga", 0.6667, 0.3333, 0.2198], ["Ga", 0.8333, 0.6667, 0.2198], ["Ga", 0.8333, 0.1667, 0.2198], ["N", 0.1667, 0.6667, 0.2333], ["N", 0.3333, 1.0, 0.2333], ["N", 0.1667, 0.1667, 0.2333], ["N", 0.3333, 0.5, 0.2333], ["N", 0.5, 0.8333, 0.2333], ["N", 0.5, 0.3333, 0.2333], ["N", 0.6667, 0.6667, 0.2333], ["N", 0.8333, 1.0, 0.2333], ["N", 0.6667, 0.1667, 0.2333], ["N", 0.8333, 0.5, 0.2333], ["N", 0.0, 0.8333, 0.2333], ["N", 1.0, 0.3333, 0.2333], ["H", 0.3333, 1.0, 0.2549], ["H", 0.1667, 0.1667, 0.2549], ["H", 0.3333, 0.5, 0.2549], ["H", 0.5, 0.8333, 0.2549], ["H", 0.6667, 0.6667, 0.2549], ["H", 0.6667, 0.1667, 0.2549], ["H", 0.8333, 0.5, 0.2549], ["H", 0.0, 0.8333, 0.2549], ["H", 1.0, 0.3333, 0.2549], ["O", 0.8121, 0.03, 0.8754], ["O", 0.5962, 0.103, 0.676], ["O", 0.1594, 0.6576, 0.8033], ["O", 0.0266, 0.8524, 0.6774], ["O", 0.3207, 0.4338, 0.7703], ["O", 0.786, 0.153, 0.6327], ["Mg", 0.1839, 0.6828, 0.6475], ["Mg", 0.1613, 0.232, 0.7789], ["Mg", 0.8384, 0.5518, 0.8379], ["O", 0.5009, 0.4716, 0.9594], ["O", 0.6726, 0.1015, 0.8362], ["O", 0.2722, 0.8902, 0.8381], ["N", 0.1403, 0.1557, 0.6916], ["Mg", 0.436, 0.6677, 0.7312], ["N", 0.9218, 0.3348, 0.8466], ["Si", 0.0246, 0.7835, 0.9402], ["O", 0.5931, 0.4714, 0.7695], ["Mg", 0.6757, 0.0555, 0.9366], ["O", 0.0593, 0.6925, 0.9186], ["Mg", 0.3201, 0.4516, 0.9424], ["O", 0.5148, 0.1749, 0.7879], ["N", 0.7663, 0.6127, 0.8743], ["Mg", 0.9699, 0.3273, 0.7694], ["O", 0.5055, 0.0168, 0.6291], ["O", 0.9786, 0.028, 0.9637], ["Mg", 0.3468, 0.2425, 0.7062], ["N", 0.4958, 0.9104, 0.7882], ["O", 0.315, 0.6302, 0.9569], ["Mg", 0.3504, 0.9997, 0.9453], ["O", 0.9706, 0.1407, 0.9165], ["Si", 0.8477, 0.3961, 0.7212], ["O", 0.8484, 0.1738, 0.9611], ["O", 0.5047, 0.4654, 0.6312], ["O", 0.2657, 0.6499, 0.8539], ["Si", 0.2744, 0.3207, 0.8712], ["N", 0.5823, 0.8809, 0.9109], ["Mg", 0.8435, 0.4945, 0.6577], ["O", 0.4561, 0.6692, 0.809], ["Mg", 0.2958, 0.026, 0.8676], ["O", 0.1704, 0.3726, 0.857], ["Si", 0.4992, 0.3214, 0.6457], ["N", 0.2725, 0.9568, 0.7701], ["Mg", 0.3005, 0.1842, 0.9145], ["Si", 0.7715, 0.2647, 0.8253], ["Mg", 0.8832, 0.2323, 0.8897], ["O", 0.4537, 0.4726, 0.7226], ["Mg", 0.4336, 0.6264, 0.8477], ["O", 0.1793, 0.3333, 0.6322], ["O", 0.3672, 0.2393, 0.7508], ["Si", 0.1902, 0.7205, 0.8354], ["Si", 0.1198, 0.9972, 0.6986], ["Mg", 0.6319, 0.0994, 0.7686], ["O", 0.3414, 0.658, 0.6325], ["Si", 0.4416, 0.4188, 0.7552], ["N", 0.9947, 0.984, 0.6323], ["O", 0.8185, 0.9874, 0.687], ["O", 0.7065, 0.2801, 0.7404], ["Mg", 0.5735, 0.4794, 0.8857], ["O", 0.9876, 0.1387, 0.8306], ["Si", 0.9978, 0.1762, 0.9496], ["Mg", 0.9065, 0.7184, 0.7192], ["Mg", 0.8309, 0.8594, 0.9437], ["O", 0.039, 0.6568, 0.8531], ["N", 0.142, 0.3182, 0.9601], ["Mg", 0.476, 0.0225, 0.8236], ["O", 0.3208, 0.3853, 0.9037], ["O", 0.4277, 0.4204, 0.8544], ["Mg", 0.4966, 0.3022, 0.8275], ["O", 0.7416, 0.9794, 0.7356], ["Si", 0.0431, 0.3028, 0.8325], ["Mg", 0.8384, 0.3678, 0.9367], ["Mg", 0.3411, 0.9983, 0.6562], ["N", 0.641, 0.7741, 0.8579], ["Mg", 0.4896, 0.7939, 0.9461], ["Mg", 0.7836, 0.0069, 0.8325], ["Mg", 0.6878, 0.3633, 0.7777], ["Si", 0.668, 0.8897, 0.8831], ["N", 0.6525, 0.3143, 0.6355], ["N", 0.8242, 0.514, 0.7013], ["Mg", 0.9943, 0.0267, 0.8866], ["O", 0.9858, 0.8747, 0.9174], ["O", 0.6666, 0.8328, 0.9627], ["Mg", 0.3364, 0.879, 0.7099], ["Si", 0.6441, 0.1534, 0.6444], ["Mg", 0.0829, 0.6527, 0.7639], ["Mg", 0.0888, 0.0374, 0.8272], ["Mg", 0.3481, 0.493, 0.6424], ["Mg", 0.9723, 0.1669, 0.7102], ["O", 0.7385, 0.734, 0.7122], ["Mg", 0.1189, 0.5616, 0.9363], ["O", 0.9742, 0.4994, 0.9633], ["O", 0.0049, 0.4231, 0.9076], ["N", 0.7098, 0.3747, 0.8207], ["O", 0.0073, 0.5252, 0.6353], ["O", 0.8743, 0.2807, 0.7041], ["Mg", 0.6736, 0.1139, 0.7127], ["O", 0.4909, 0.9975, 0.7364], ["Si", 0.003, 0.8428, 0.6433], ["O", 0.0386, 0.9217, 0.7271], ["O", 0.5032, 0.3544, 0.6792], ["O", 0.8703, 0.6879, 0.6343], ["N", 0.3713, 0.1879, 0.9578], ["Mg", 0.0692, 0.8974, 0.7659], ["O", 0.0116, 0.1995, 0.7513], ["O", 0.7191, 0.2097, 0.9114], ["Mg", 0.6364, 0.5222, 0.7033], ["O", 0.6484, 0.8431, 0.6334], ["Si", 0.3783, 0.8865, 0.762], ["Si", 0.7746, 0.7363, 0.8515], ["O", 0.5469, 0.7942, 0.6981], ["Si", 0.3563, 0.128, 0.7778], ["O", 0.5341, 0.3359, 0.9142], ["N", 0.2874, 0.7267, 0.7455], ["Si", 0.5634, 0.8011, 0.7891], ["O", 0.1088, 0.3717, 0.8017], ["O", 0.9232, 0.7001, 0.7622], ["O", 0.9384, 0.8773, 0.8562], ["O", 0.3221, 0.8216, 0.6716], ["Mg", 0.1618, 0.1671, 0.6493], ["O", 0.6678, 0.3536, 0.9617], ["Si", 0.5214, 0.3363, 0.9489], ["Mg", 0.495, 0.8289, 0.6579], ["O", 0.8814, 0.7184, 0.9601], ["O", 0.7304, 0.8981, 0.7976], ["Mg", 0.2731, 0.5645, 0.7905], ["O", 0.8021, 0.2283, 0.7917], ["O", 0.1619, 0.8633, 0.9613], ["N", 0.1999, 0.1449, 0.8725], ["O", 0.7754, 0.6795, 0.8198], ["O", 0.1492, 0.8433, 0.6313], ["Si", 0.7117, 0.8672, 0.7091], ["Mg", 0.8756, 0.0163, 0.768], ["Mg", 0.7356, 0.6727, 0.7793], ["N", 0.3497, 0.1746, 0.6356], ["O", 0.2821, 0.0236, 0.6968], ["O", 0.4758, 0.1599, 0.8539], ["O", 0.3565, 0.0406, 0.9064], ["Mg", 0.8233, 0.9937, 0.6473], ["O", 0.5756, 0.7187, 0.7613], ["O", 0.4988, 0.9727, 0.9609], ["Mg", 0.076, 0.5051, 0.8709], ["Mg", 0.5514, 0.1759, 0.892], ["Mg", 0.969, 0.7304, 0.8849], ["O", 0.299, 0.187, 0.8039], ["O", 0.0339, 0.0181, 0.7873], ["O", 0.967, 0.4701, 0.7467]]}, "definitions": "The barrier for holes is the channel's valence edge less the insulator's, and that for electrons is the insulator's conduction edge less the channel's. By our own rule, the glass's valence edge passes over one filled level for every 20 anions, which in oxides usually puts it 0.2 to 0.7 eV under the highest, and with nitrogen can put it further. Its conduction edge passes over up to as many empty levels that are spread over fewer than ten atoms.", "run_times": ["r²SCAN and HSE06 on the channel's crystal (4 atoms): 11 s on 16 vCPUs (Intel Xeon).", "melt, quench and vibrations of the glass with PET-MAD, 6 runs (131 atoms): 1,173 to 3,138 s each on 4 vCPUs (AMD EPYC, Intel Xeon).", "r²SCAN relaxation of the glass in the DFT code, 6 runs (131 atoms): 105 to 505 s each on 16 vCPUs (AMD EPYC, Intel Xeon).", "levels of the glass in the DFT code, once with HSE06 and twice with dielectric-dependent PBE0, 6 runs (131 atoms): 278 to 562 s each on 16 vCPUs (AMD EPYC, Intel Xeon).", "melt and quench of the insulator on the channel with PET-MAD, 10 runs (314 atoms): 866 to 1,285 s each on 16 vCPUs (AMD EPYC, Intel Xeon).", "r²SCAN relaxation of the stack in the DFT code, 10 runs (404 atoms): 358 to 999 s each on 16 vCPUs (AMD EPYC, Intel Xeon)."]}